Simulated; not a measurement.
{"formula": "ZnP2O6", "space_group": "C2/c", "property": "spin–orbit splittings at the band edges", "method": {"name": "r²SCAN with spin–orbit coupling", "program": "dft", "known_error": "In our tests on 11 semiconductors with no atom heavier than tellurium, r²SCAN's split-off energies were typically 5% under the measured ones (in Carrier and Wei, arXiv:cond-mat/0403409), while its gaps are usually too narrow, and its spin splittings have had only one test against measurement (Sakano et al., arXiv:1205.3005)."}, "notes": ["The bands, and so the gap, were made self-consistent with spin–orbit coupling, with no atom moved.", "The crystal has an inversion, which with time reversal keeps every level twofold, so no band's spins are split.", "Coordinates of k are in the reciprocal axes of the conventional cell.", "The remaining notes are on the crystal's structure and ground state.", "The gap in r²SCAN is typically 20 to 30% too narrow, by our tests."], "values": {"r²SCAN_gap_without_the_coupling_eV": 5.71, "r²SCAN_gap_with_the_coupling_eV": 5.71, "valence_top_at": "near k = (0.65, 0, −0.05)", "conduction_bottom_at": "Γ", "valence_spin_splitting_meV": 0, "valence_spin_splitting_coefficient_α_eV_Å": 0, "conduction_spin_splitting_meV": 0, "conduction_spin_splitting_coefficient_α_eV_Å": 0}, "structure": {"cell": {"a": 9.752, "b": 8.875, "c": 4.982, "beta": 108.43}, "sites": [["Zn", "4e", 0, 0.1171, 0.25], ["P", "8f", 0.2132, 0.4102, 0.2412], ["O", "8f", 0.125, 0.0733, 0.6577], ["O", "8f", 0.148, 0.494, 0.4585], ["O", "8f", 0.1496, 0.2571, 0.1912]], "relaxed_in": "r²SCAN", "starting_structure": "a measured one from the Crystallography Open Database"}, "ground_state": {"method": "r²SCAN", "program": "dft", "energy_above_hull_meV_per_atom": 0, "magnetic_order": "none"}, "notes_on_the_results": {"notes": ["Without the coupling, neither edge is a threefold level that lies clear of the other bands, so no split-off energy is given."]}, "run_times": {"this_property": ["r²SCAN+SOC single point with band energies (18 atoms, 48 k-points, with a search for the band edges): 3.7 min on 16 vCPUs (Intel Xeon)."]}}